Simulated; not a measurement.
{"formula": "CaPdO3", "space_group": "R-3", "property": "orbital make-up of the electronic states", "method": {"name": "r²SCAN, with Löwdin's projections of the states", "program": "our DFT code", "known_error": "In our tests on 61 crystals, our DFT code and VASP agreed within 0.05 eV on a centre and 1 point on a share nine times in ten, but another choice of orbitals often changes a share by 10 to 60% of itself, and typically moves a centre by 0.1 eV, or by 0.3 for an early metal's d and 0.7 for a metal's p."}, "notes": ["Our DFT code projects the states on free atoms' orbitals, made orthogonal by Löwdin's method, and our own script averages over energy, so counts and shares are approximate.", "A shell's centre is the mean energy of the middle 80% of its filled states, over all its element's atoms, and its marks are the means around their 10% and 90% points. Its count includes its share of the bonds, so a formally empty shell has one too.", "What a shell has below the lowest energy that is counted, as in the 2s bands of N, O and F, is left out, so its count can be short.", "Energies are from the valence-band top, and states are counted down to −12 eV. A shell may have gaps between its marks, so its centre is a mean and needn't be a level. Weight in a distant band can pull a mark far out, and the centre too.", "The shares of the highest filled and the lowest empty state are means over any states that are degenerate with them. Those within 0.3 eV can differ, since a flatter band nearby can outweigh that state.", "The rest of the states lies in shells that aren't named, such as most elements' outer s, or in no orbital, as between the atoms. Most metals' empty p shells aren't projected on, so their neighbours' counts and shares take in part of that weight.", "The empty d shell of Ca is projected on for the shares, and not for the counts.", "The d shell of Ca is wide enough to take in part of the neighbours' states, so its weight in the filled states can be too high.", "The remaining notes are on the crystal's structure and ground state.", "In our tests on compounds of Rh, Ir, Pd, Pt or Au with oxygen or a halogen, the gap in r²SCAN was typically 30 to 50% narrower than HSE06's, which may itself be too wide."], "structure": {"cell": {"a": 5.376, "c": 15.023}, "sites": [["Ca", "6c", 0, 0, 0.1368], ["Pd", "6c", 0, 0, 0.3383], ["O", "18f", 0.0165, 0.3818, 0.9267]], "relaxed_in": "r²SCAN", "starting_structure": "a calculated one from the Open Quantum Materials Database"}, "values": {"filled_shells": {"Pd 4d": {"electrons_per_atom": 7.9, "centre_eV": -3.62, "lower_mark_eV": -5.7, "upper_mark_eV": -0.5}, "O 2p": {"electrons_per_atom": 5.0, "centre_eV": -2.7, "lower_mark_eV": -5.4, "upper_mark_eV": -0.5}}, "shares_within_0.3_eV_of_the_valence_band_top_percent": {"O 2p": 59, "Pd 4d": 35, "Ca 3d": 2, "the rest": 4}, "shares_within_0.3_eV_of_the_conduction_band_bottom_percent": {"Pd 4d": 44, "O 2p": 42, "Ca 3d": 5, "the rest": 9}, "shares_of_the_highest_filled_state_percent": {"O 2p": 61, "Pd 4d": 33, "Ca 3d": 3, "the rest": 3}, "shares_of_the_lowest_empty_state_percent": {"Pd 4d": 44, "O 2p": 41, "Ca 3d": 4, "the rest": 11}}, "ground_state": {"method": "r²SCAN", "program": "our DFT code", "energy_above_hull_meV_per_atom": 70, "magnetic_order": "none"}, "notes_on_the_results": {"notes": ["The remaining notes are on the crystal's structure and ground state.", "The crystal lies 70 meV per atom above another structure of this formula, one built by analogy with a form of CaRhO₃, in space group P2_1/m."]}, "run_times": {"this_property": ["Our DFT code, r²SCAN single point with density of states, 2 runs (10 atoms, 6×6×6 k-mesh, 13×13×13 k-mesh for the density of states): 10 to 22 s each on 16 vCPUs.", "Of these, the runs added for the analysis of the shells (methods run: r²SCAN) used 2.7 vCPU-minutes.", "Of these, the runs added for the analysis of the band edges (methods run: r²SCAN) used 5.9 vCPU-minutes.", "A calculation may also rest on runs that weren't added for it."]}}